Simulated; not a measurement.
{"formula": "Pd", "space_group": "Fm-3m", "property": "relaxed structure and ground state", "method": {"name": "LDA", "program": "dft", "in_general": "The crystal is relaxed with density functional theory in a plane-wave PAW code, using LDA, the local density approximation, with spin. DFT starts from a learned potential's guess (PET-MAD or PET-OMat) where that lies near the starting structure, and from the starting structure too where the guess goes far. A few collinear magnetic orders are tried wherever a moment survives, and the relaxation keeps the starting symmetry unless such an order lowers it. All this is at 0 K, for perfectly ordered crystals, without zero-point energy, spin–orbit coupling, a Hubbard U or long-range dispersion forces."}, "values": {"volume_Å3_per_atom": 14.15, "density_g_per_cm3": 12.49, "formation_energy_eV_per_atom": 0.0, "band_gap_eV": 0.0, "magnetic_order": "none"}, "structure": {"cell": {"a": 3.839}, "sites": [["Pd", "4a", 0, 0, 0]], "relaxed_in": "LDA", "starting_structure": "a measured one from the Crystallography Open Database", "before_relaxation": {"space_group": "Fm-3m", "cell": {"a": 3.893}, "sites": [["Pd", "4a", 0, 0, 0]]}}, "measured": ["Measured at an unlisted temperature: a = 3.890 Å (Wyckoff, Crystal Structures, volume 1, 1963; COD 9008478). The relaxed volume is 3.9% smaller.", "The calculation began from the structure of COD 9009820 (Ellner, Journal of the Less Common Metals, 1981, doi:10.1016/0022-5088(81)90140-5)."], "notes_on_the_results": {"notes": ["Relaxed Pd: space group Fm-3m, 1 atom in the primitive cell, 14.15 Å³ per atom, 12.49 g/cm³", "Neighbours: Pd has 12 Pd at 2.71 Å [cuboctahedron].", "Formation energy: 0.000 eV per atom, from fcc Pd (space group Fm-3m).", "Magnetism: no moments. No lower state came from starting with parallel or opposed spins.", "Band gap (LDA): none, so it is a metal. The density of states at the Fermi level, averaged over about 0.1 eV, is 2.35 per eV per atom."]}, "run_times": {"this_calculation": ["LDA single point, 5 runs: from 1 s (1 atom, 9×9×9 k-mesh, spin-polarised) to 4 s (2 atoms, 2,048 k-points, spin-polarised, light settings) on 4 vCPUs (AMD EPYC), summing to 11 s.", "LDA relaxation, 2 runs (1 atom, 4 steps): 2 s (18×18×18 k-mesh) and 4 s (24×24×24 k-mesh) on 4 vCPUs (AMD EPYC).", "LDA single point with band energies (1 atom, 14×14×14 k-mesh, bands at 413 k-points): 1 s on 4 vCPUs (AMD EPYC).", "Together these used 72 vCPU-seconds."]}}